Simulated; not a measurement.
{"formula": "Sc3Rh5Si2", "space_group": "P4/mbm", "property": "electric field gradients and quadrupole couplings", "method": {"name": "r²SCAN", "program": "dft", "known_error": "In our tests on 74 crystals, 83 quadrupole couplings of various elements lay typically 10% from the measured ones, and within 25% four times in five, though small ones can be far off."}, "caution": "Some of these results are doubtful; see the notes after them.", "structure": {"cell": {"a": 9.541, "c": 3.423}, "sites": [["Sc", "2a", 0, 0, 0], ["Sc", "4g", 0.1723, 0.6723, 0], ["Rh", "2c", 0, 0.5, 0.5], ["Rh", "8j", 0.071, 0.214, 0.5], ["Si", "4g", 0.3738, 0.8738, 0]], "relaxed_in": "r²SCAN", "starting_structure": "a calculated one from the Alexandria database"}, "values": {"sites": null}, "ground_state": {"method": "r²SCAN", "program": "dft", "energy_above_hull_meV_per_atom": 3, "magnetic_order": "none"}, "notes_on_the_results": {"notes": ["The gradients are for atoms at rest. Vzz is the tensor's principal value of largest size, in 10²¹ V/m², and η its asymmetry. C_Q is the size of eQVzz/h, for ⁴⁵Sc, which has spin 7/2 and Q = −220 mb (Stone, IAEA, INDC(NDS)-0833, 2021). A site's number counts its element's sites in the structure's order. None is given as a value, since a gradient at Sc didn't settle.", "The gradient at Sc1 didn't settle, since its Vzz of about −0.12 changes by 0.07 on a coarser mesh of k-points.", "At Sc2, Vzz = −1.42 at right angles to c (towards a neighbouring Si) and η = 0.21, so ⁴⁵Sc has C_Q = 7.55 MHz and its highest NQR line at 1.61 MHz.", "Vzz at other sites: Rh1 +5.72, Rh2 +6.36 (with η = 0.90, so of unsure sign), Si −1.52.", "At another element's site that isn't called unsure, a coarser mesh of k-points may change the gradient by up to a quarter, or by 0.04 × 10²¹ V/m² where it is small."]}, "run_times": {"this_property": ["r²SCAN single point with electric field gradients, 2 runs (20 atoms): 12 s (288 k-points) and 17 s (600 k-points) on 16 vCPUs (AMD EPYC)."]}}